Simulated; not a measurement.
{"formula": "C7H12Cl3NO4S", "space_group": "P-1", "property": "effective masses", "method": {"name": "r²SCAN+rVV10 without spin–orbit coupling or phonons, as the bare bands' conductivity masses, averaged over each edge's carriers at 300 K", "program": "The DFT code and BoltzTraP2 26.3.1"}, "notes": ["A carrier's mass is the harmonic mean over directions.", "The distance to the next band is the least at one k-point, among the states within 0.1 eV of the edge.", "A density-of-states mass gives the effective density of states at 300 K, and can lie under the conductivity mass where a band isn't parabolic.", "Values are capped at 50 mₑ. A heavier mass is only rough, and the interpolation's noise can make it far too light.", "Coordinates of k are in the reciprocal axes of the conventional cell.", "The remaining notes are on the crystal's structure and ground state.", "In a crystal of molecules, the gap in r²SCAN+rVV10 was typically 35 to 45% narrower than by G₀W₀ in our tests."], "caution": "The crystal's structure or ground state is in some doubt; see the notes after the results.", "structure": {"cell": {"a": 5.824, "b": 8.838, "c": 12.452, "alpha": 73.73, "beta": 87.72, "gamma": 85.59}, "sites": [["C", "2i", 0.0235, 0.0248, 0.2336], ["C", "2i", 0.1205, 0.0195, 0.6537], ["C", "2i", 0.2013, 0.5118, 0.397], ["C", "2i", 0.2988, 0.3706, 0.359], ["C", "2i", 0.3885, 0.4755, 0.7647], ["C", "2i", 0.4132, 0.4192, 0.2428], ["C", "2i", 0.4939, 0.74, 0.034], ["H", "2i", 0.0084, 0.3032, 0.6509], ["H", "2i", 0.155, 0.2987, 0.3565], ["H", "2i", 0.2432, 0.5401, 0.7155], ["H", "2i", 0.2786, 0.4794, 0.1845], ["H", "2i", 0.3346, 0.6836, 0.0324], ["H", "2i", 0.3564, 0.2191, 0.5159], ["H", "2i", 0.4348, 0.6554, 0.5281], ["H", "2i", 0.4674, 0.8289, 0.0798], ["H", "2i", 0.4535, 0.2028, 0.0519], ["H", "2i", 0.4399, 0.809, 0.5803], ["H", "2i", 0.4385, 0.3734, 0.7331], ["H", "2i", 0.4748, 0.3127, 0.2194], ["O", "2i", 0.0663, 0.6056, 0.3226], ["O", "2i", 0.143, 0.1653, 0.6132], ["O", "2i", 0.2478, 0.5313, 0.4868], ["O", "2i", 0.1944, 0.9108, 0.6154], ["N", "2i", 0.4571, 0.2743, 0.4467], ["S", "2i", 0.2744, 0.4024, 0.9057], ["Cl", "2i", 0.0505, 0.0884, 0.8548], ["Cl", "2i", 0.0171, 0.7722, 0.8378], ["Cl", "2i", 0.3222, 0.9768, 0.2738]], "relaxed_in": "r²SCAN+rVV10", "starting_structure": "a measured one from the Crystallography Open Database"}, "values": {"electron_mass_mₑ": 3.5, "electron_masses_by_direction_mₑ": {"at 2° from a": 1.5, "at 4° from c": 5.1, "normal to the ac plane": "over 50"}, "electron_density_of_states_mass_mₑ": 4.2, "effective_density_of_conduction_states_at_300_K_per_cm3": 2.2e+20, "conduction_bottom_at": "zone-boundary point k = (0.5, 0.5, 0.5)", "distance_to_the_next_conduction_band_eV": 0.03, "hole_mass_mₑ": 13, "hole_masses_by_direction_mₑ": {"along a": 6.8, "at 5° from b": 14, "normal to the ab plane": "over 50"}, "hole_density_of_states_mass_mₑ": 8.1, "effective_density_of_valence_states_at_300_K_per_cm3": 5.8e+20, "valence_top_at": "zone-boundary point k = (0.5, 0, 0)", "distance_to_the_next_valence_band_eV": 0.01}, "ground_state": {"method": "r²SCAN+rVV10", "program": "dft", "energy_above_hull_meV_per_atom": 217, "magnetic_order": "none"}, "notes_on_the_results": {"notes": ["Electrons, whose edge lies at the zone-boundary point k = (0.5, 0.5, 0.5): 1.54 mₑ at 2° from a, 5.14 at 4° from c and 78 normal to the ac plane, with a harmonic mean of 3.51. Their density-of-states mass, with all bands and valleys, is 4.21 mₑ. At the edge's own wavevector, the next band lies 0.15 eV higher. Among the states within 0.1 eV of the edge, that vertical distance falls to about 0.03 eV.", "Holes, whose edge lies at the zone-boundary point k = (0.5, 0, 0): 6.79 mₑ along a, 13.6 at 5° from b and 330 normal to the ab plane, with a harmonic mean of 13.4. Their density-of-states mass, with all bands and valleys, is 8.13 mₑ. At the edge's own wavevector, the next band lies 0.05 eV lower. Among the states within 0.1 eV of the edge, that vertical distance falls to about 0.01 eV.", "The remaining notes are on the crystal's structure and ground state.", "The crystal's relaxation moved far from the starting structure.", "Its volume ends 7% smaller than in the measured structure from which it began. The calculation leaves out thermal and zero-point expansion."], "on_the_method": {"known_error": "We have no test on crystals of molecules or on bands as narrow as its electrons' and holes', whose masses depend strongly on the functional, and whose real carriers often hop as small polarons."}}, "run_times": {"this_property": ["r²SCAN+rVV10 single point with band energies, 4 runs (56 atoms, 24 k-points): from 25 s (bands at 50 k-points) to 50 s (bands at 183 k-points) on 16 vCPUs, summing to 2.5 min.", "BoltzTraP2, band interpolation and Boltzmann transport (56 atoms, 4 bands, 201 irreducible k-points): 5 s on 4 vCPUs (AMD EPYC).", "Together these used 40 vCPU-minutes."]}}